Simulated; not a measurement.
{"formula": "RuO2", "space_group": "Pa-3", "property": "relaxed structure and ground state", "method": {"name": "LDA", "program": "dft", "in_general": "The crystal is relaxed with density functional theory in a plane-wave PAW code, using LDA, the local density approximation, with spin. DFT starts from a learned potential's guess (PET-MAD or PET-OMat) where that lies near the starting structure, and from the starting structure too where the guess goes far. A few collinear magnetic orders are tried wherever a moment survives, and the relaxation keeps the starting symmetry unless such an order lowers it. All this is at 0 K, for perfectly ordered crystals, without zero-point energy, spin–orbit coupling, a Hubbard U or long-range dispersion forces.", "caveats": ["Its PAW files were made for PBE, and in tests two programs' LDA formation energies typically differed by 0.01 eV per atom, and by 0.02 in oxides."]}, "values": {"volume_Å3_per_atom": 9.1, "density_g_per_cm3": 8.1, "formation_energy_eV_per_atom": -1.358, "band_gap_eV": 0.0, "magnetic_order": "none"}, "structure": {"cell": {"a": 4.779}, "sites": [["Ru", "4a", 0, 0, 0], ["O", "8c", 0.3512, 0.3512, 0.3512]], "relaxed_in": "LDA", "starting_structure": "a calculated one from the Materials Project", "before_relaxation": {"space_group": "Pa-3", "cell": {"a": 4.842}, "sites": [["Ru", "4a", 0, 0, 0], ["O", "8c", 0.3509, 0.3509, 0.3509]]}}, "notes_on_the_results": {"notes": ["Relaxed RuO₂: space group Pa-3, 12 atoms in the primitive cell, 9.10 Å³ per atom, 8.10 g/cm³", "Neighbours: Ru has 6 O at 1.96 Å [RuO₆ octahedron, angles 82 to 98°]. O has 3 Ru at 1.96 Å. The shortest Ru–Ru distance is 3.38 Å.", "Formation energy: −1.358 eV per atom, from hcp Ru (space group P6_3/mmc) and O₂ molecules.", "Magnetism: no moments. No lower state came from starting with parallel or opposed spins.", "Band gap (LDA): none, so it is a metal. The density of states at the Fermi level, averaged over about 0.1 eV, is 0.44 per eV per atom."]}, "run_times": {"this_calculation": ["LDA single point, 10 runs: from 2 s (12 atoms, 250 k-points, light settings) to 64 s (24 atoms, 128 k-points, spin-polarised, light settings) on 4 vCPUs, summing to 2.7 min.", "LDA relaxation (12 atoms, 432 k-points, 4 steps): 16 s on 4 vCPUs (Intel Xeon).", "LDA single point with band energies (12 atoms, 432 k-points, bands at 121 k-points): 13 s on 4 vCPUs (Intel Xeon).", "Together these used 13 vCPU-minutes."]}}